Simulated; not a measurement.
{"formula": "Hg3MnO2F6", "space_group": "P-3m1", "property": "Bader charges", "method": {"name": "r²SCAN+U+rVV10 (U = 1.7 eV on Mn), with Bader's analysis of the density", "program": "our DFT code", "known_error": "In our tests on over 100 crystals, our DFT code's and VASP's mean charges of an element differed by 0.01 e in the median, and by about 0.3 e at most, in perchlorates, where our DFT code's match a calculation with all the electrons."}, "notes": ["A Bader charge is not an oxidation state: in a salt it's usually smaller, and in an alloy it also counts how the atoms share the space.", "Our own script averages the atoms' charges, and gives any maximum of the density on a bond between two like atoms of a non-metal or metalloid to those atoms.", "The values leave out spin–orbit coupling.", "The remaining notes are on the crystal's structure and ground state.", "In our tests on five chlorides and bromides, the gap in r²SCAN with a U was up to 1.5 eV too narrow. We have tested no fluoride, whose gap may be several eV too narrow.", "r²SCAN+U+rVV10 can choose the wrong magnetic order, or give one to a crystal that really has none."], "caution": "The crystal's structure or ground state is in some doubt; see the notes after the results.", "values": {"mean_charges_e": {"Hg": 1.18, "Mn": 2.27, "O": -0.9, "F": -0.67}, "mean_basin_volumes_Å3": {"Hg": 21.7, "Mn": 6.2, "O": 15.1, "F": 14.4}}, "structure": {"cell": {"a": 6.796, "c": 4.747}, "sites": [["Hg", "3e", 0.5, 0, 0], ["Mn", "1b", 0, 0, 0.5], ["O", "2d", "1/3", "2/3", 0.1258], ["F", "6i", 0.1272, 0.8728, 0.7157]], "relaxed_in": "r²SCAN+U+rVV10 (U = 1.7 eV on Mn)", "starting_structure": "a guess, made by putting other elements into another crystal's structure, and relaxing or resizing it with learned potentials"}, "ground_state": {"method": "r²SCAN+U+rVV10", "program": "our DFT code", "energy_above_hull_meV_per_atom": 22, "magnetic_order": "antiferromagnetic"}, "notes_on_the_results": {"notes": ["The remaining notes are on the crystal's structure and ground state.", "The crystal lies 22 meV per atom above another structure of this formula, one from our own calculations in space group R-3m."]}, "run_times": {"this_property": ["Our DFT code, r²SCAN+U+rVV10 single point with Bader charges (24 atoms, 144 k-points, spin-polarised): 38 s on 16 vCPUs (Intel Xeon)."]}}